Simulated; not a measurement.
{"formula": "Na6BaO4", "space_group": "P4_2/nmc", "property": "orbital make-up of the electronic states", "method": {"name": "r²SCAN, with Löwdin's projections of the states", "program": "our DFT code", "known_error": "In our tests on 61 crystals, our DFT code and VASP agreed within 0.05 eV on a centre and 1 point on a share nine times in ten, but another choice of orbitals often changes a share by 10 to 60% of itself, and typically moves a centre by 0.1 eV, or by 0.3 for an early metal's d and 0.7 for a metal's p."}, "notes": ["Our DFT code projects the states on free atoms' orbitals, made orthogonal by Löwdin's method, and our own script averages over energy, so counts and shares are approximate.", "A shell's centre is the mean energy of the middle 80% of its filled states, over all its element's atoms, and its marks are the means around their 10% and 90% points. Its count includes its share of the bonds, so a formally empty shell has one too.", "What a shell has below the lowest energy that is counted, as in the 2s bands of N, O and F, is left out, so its count can be short.", "Energies are from the valence-band top, and states are counted down to −12 eV, or −17 for Ba 5p. A shell may have gaps between its marks, so its centre is a mean and needn't be a level. Weight in a distant band can pull a mark far out, and the centre too.", "The shares of the highest filled and the lowest empty state are means over any states that are degenerate with them. Those within 0.3 eV can differ, since a flatter band nearby can outweigh that state.", "The empty d shell of Ba is projected on for the shares, and not for the counts.", "The d shell of Ba is wide enough to take in part of the neighbours' states, so its weight in the filled states can be too high.", "These states are calculated without spin–orbit coupling, which would split Ba 5p.", "The remaining notes are on the crystal's structure and ground state.", "The gap in r²SCAN is typically 20 to 30% too narrow, by our tests."], "caution": "Some of these results are doubtful; see the notes after them.", "values": {"filled_shells": {"Ba 5p": {"electrons_per_atom": 5.9, "centre_eV": -10.54, "lower_mark_eV": -11.2, "upper_mark_eV": -9.7}, "O 2p": {"electrons_per_atom": 5.4, "centre_eV": -0.73, "lower_mark_eV": -1.4, "upper_mark_eV": -0.2}}, "shares_within_0.3_eV_of_the_valence_band_top_percent": {"O 2p": 91, "Ba 5d": 2, "the rest": 6}, "shares_within_0.3_eV_of_the_conduction_band_bottom_percent": {"O 2p": 5, "Ba 5d": 1, "the rest": 94}, "shares_of_the_highest_filled_state_percent": {"O 2p": 93, "Ba 5d": 1, "the rest": 5}, "shares_of_the_lowest_empty_state_percent": {"O 2p": 2, "Ba 5d": 1, "the rest": 97}}, "structure": {"origin_choice": 2, "cell": {"a": 8.018, "c": 5.617}, "sites": [["Na", "4d", 0.25, 0.25, 0.2314], ["Na", "8f", 0.5356, 0.4644, 0.25], ["Ba", "2a", 0.75, 0.25, 0.75], ["O", "8g", 0.25, 0.0189, 0.4832]], "relaxed_in": "r²SCAN", "starting_structure": "a calculated one from the Materials Project"}, "ground_state": {"method": "r²SCAN", "program": "our DFT code", "energy_above_hull_meV_per_atom": 32, "magnetic_order": "none"}, "notes_on_the_results": {"notes": ["The highest energy at which Ba 5p holds most of the states is −10.48 eV, and the next band begins 8.75 eV above that.", "The rest of the states lies in shells that aren't named, such as most elements' outer s, or in no orbital, as between the atoms. At the conduction-band bottom it is so large that the named shells are a poor description. Most metals' empty p shells aren't projected on, so their neighbours' counts and shares take in part of that weight.", "The remaining notes are on the crystal's structure and ground state.", "Learned potentials relaxed some other structures of this formula and put them higher, and DFT didn't calculate them, so one may still be lower."]}, "run_times": {"this_property": ["Our DFT code, r²SCAN single point with density of states, 2 runs (22 atoms, 45 k-points, 490-point k-mesh for the density of states): 20 to 46 s each on 16 vCPUs (Intel Xeon).", "Of these, the runs added for the analysis of the shells (methods run: r²SCAN) used 5.3 vCPU-minutes.", "Of these, the runs added for the analysis of the band edges (methods run: r²SCAN) used 12 vCPU-minutes.", "A calculation may also rest on runs that weren't added for it."]}}